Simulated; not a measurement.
{"formula": "La4SiO8", "space_group": "Pnma", "property": "point defect", "of": {"defect": "P on Si's site"}, "method": {"name": "r²SCAN supercell at one k-point, searched from several starting structures in PBEsol, corrected for its size, and set against HSE06's band edges", "program": "VASP 6.6.1, with our DFT code for the band edges and the permittivity, and pydefect 0.10.1 for the correction"}, "notes": ["Charges from +1 to −1 were calculated, in a supercell of 104 atoms whose images lie 9.6 Å apart. There, at one mean-value k-point, away from Γ, VASP relaxed twelve defect structures with PBEsol, and then, with r²SCAN, the best at each charge that the defect held. A relaxation stops, often at its first step in the second functional, once it is predicted to gain under 4 meV more in the first or 8 meV in the second, and that gain is counted. One that runs out of steps may have up to 50 meV left. The size correction (after Kumagai and Oba) uses a static permittivity of 15.2 to 19.7 by axis.", "The remaining notes are on the crystal's structure and ground state.", "The gap in r²SCAN is typically 20 to 30% too narrow, by our tests."], "caution": "Some of these results are doubtful; see the notes after them.", "values": {"host_band_gap_eV": 5.7, "stable_charges": [1, -1], "transition_levels": [{"charges": "+1/-1", "above_valence_band_eV": 4.31, "below_conduction_band_eV": 1.39}], "formation_energy_with_fermi_level_at_valence_band_top_eV": {"+1": -3.18, "-1": 5.45}, "formation_energy_with_fermi_level_in_mid_gap_eV": -0.33, "growth_for_these_energies": {"favours_the_defect": "most", "chemical_potentials_from_elements_at_0_K_eV": {"P": -0.61, "Si": -2.22}, "in_equilibrium_with": ["solid La₂O₃ from the Materials Project", "solid La₄P₃O₄ (structure by analogy)", "solid La₃O₃(PO₄) from the Materials Project"]}}, "structure": {"cell": {"a": 18.127, "b": 7.642, "c": 5.795}, "sites": [["La", "4c", 0.0095, 0.25, 0.0124], ["La", "4c", 0.2185, 0.25, 0.0275], ["La", "8d", 0.1053, 0.0085, 0.514], ["Si", "4c", 0.3082, 0.25, 0.4927], ["O", "4c", 0.1166, 0.25, 0.2592], ["O", "4c", 0.1246, 0.25, 0.7688], ["O", "4c", 0.3386, 0.25, 0.7605], ["O", "4c", 0.3764, 0.25, 0.3014], ["O", "8d", 0.0043, 0.5148, 0.26], ["O", "8d", 0.2409, 0.5747, 0.9328]], "relaxed_in": "r²SCAN", "starting_structure": "a guess, made by putting other elements into another crystal's structure, and relaxing or resizing it with learned potentials"}, "ground_state": {"method": "r²SCAN", "program": "our DFT code", "energy_above_hull_meV_per_atom": 0, "magnetic_order": "none"}, "notes_on_the_results": {"notes": ["Aligned by the mean electrostatic potential, HSE06's valence-band top lies 0.66 eV below r²SCAN's, and its conduction-band bottom 0.48 eV above r²SCAN's, whose gap is 4.56 eV with the supercell's settings. Unless it is said below, a deep level stays put while those edges move, so its depth changes by that edge's shift.", "The level (+1/−1) takes more than one electron at once (negative U), and there the charge 0 lies 0.54 eV higher with its electron self-trapped (and its self-interaction taken out).", "At a charge of +1, it has 4 O at 1.55 Å, where Si had 4 O at 1.65 Å. At a charge of −1, it has 3 O at 1.58 to 1.62 Å, where Si had 4 O at 1.65 Å (of which 1 O is now 3.32 Å away), and lies 1.0 Å off the site, and one O atom has moved 0.7 Å away from the defect's site.", "Much of the conduction-band bottom lies on La, whose 4f levels r²SCAN misplaces, so the defect's levels are less sure than usual.", "These further numbers aren't settled. The distortion that traps the electron costs 0.86 eV, so that its light would peak at 3.98 eV.", "With the Fermi level at the valence-band top, the formation energy is 1.67 eV at a charge of 0. By these runs that charge is never stable.", "O₂ is taken as no richer than at 1000 K and 1 bar, and all else is at 0 K. With the Fermi level less than 3.18 eV above the valence-band top, or less than 0.25 eV below the conduction-band bottom, its energy is below zero, so it would form until it had pushed the Fermi level back.", "Only the nearest neighbours are listed, so longer bonds may be left out. HSE06 often makes so wide a gap too narrow, by a few tenths of an eV or, in the widest, by over 2 eV, so levels may lie further from one edge or both than is given, and one just inside the true gap may be missed. The edges' error also passes into the formation energies of charged states, and of those with a shallow or localised carrier."], "on_the_method": {"known_error": "Twenty donors' levels were 0.15 eV from measured ones on average, but the seven deeper than 0.1 eV were 0.4 off and the worst 1.4; formation energies were 0.5 eV off for Schottky and Frenkel pairs, nearly all in halides, and a like calculation of neutral oxygen vacancies was 0.8 eV off."}}, "run_times": {"this_property": ["Our DFT code, r²SCAN single point (52 atoms, 12 k-points): 14 s on 4 vCPUs (AMD EPYC).", "Our DFT code, HSE06 single point with band energies (52 atoms, 8 k-points, bands at 2 k-points): 5.4 min on 32 vCPUs (AMD EPYC).", "Our DFT code, r²SCAN single point with band energies (52 atoms, 30 k-points, bands at 4 k-points): 11 s on 16 vCPUs (AMD EPYC).", "Our DFT code, r²SCAN DFPT Γ-point phonons, permittivity and Born charges with their ground state (52 atoms, 12 k-points, further k-points of its own for the field's response): 3.9 min on 16 vCPUs (Intel Xeon).", "pydefect, finite-size charge corrections, 19 runs: 2 to 9 s each on 4 vCPUs, summing to 64 s.", "Its runs, timed or not, include those on the perfect crystal, and any on an element, but not those behind its hull of competing phases."]}}